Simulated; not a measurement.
{"subject": "A step of wet etching: the Ge–H bond of GeH(SiH₃)₂–H, attacked in water by water, helped by NH₃, with 3 further water molecules", "context": "The cluster is a free molecule that stands for one site of SiGe, with no lattice to hold it. The etchant is met in ammonia and the SC-1 clean. Clusters and etchants are crossed systematically, so this needn't be a workable etch, and one step's rate isn't a film's etch rate.", "cluster_smiles": "[SiH3][GeH:1]([SiH3])[H:2]", "etchant_smiles": "[OH2:3].N", "numbered_atoms": "1 is the centre, 2 leaves it, and 3 or an atom like it attacks. Protons on N, O, S and halogens are free to move, so the names are of the starting forms.", "total_charge": 0, "method": {"search": "A learned potential (OrbMol-v2), with a correction for the solvent that we fitted to DFT, searched at random for the complexes, intermediates and saddles, with protons passing directly or by way of the other molecules. It kept only paths on which the named etchant breaks the named bond, though a water may bind the centre too, and which leave the cluster's other bonds whole. So an attack by another of the molecules, on another bond or on a capping group may be faster. Most of that search ran on a quicker network that we taught to copy the potential, which then refined the lowest. All structures are closed shells, so no path by way of radicals, or of the solid's own electrons and holes, was searched.", "structures_and_vibrations": "B3LYP-D4 in PySCF, in a C-PCM continuum of water with SMD's radii (but at least 2 Å for metals), then converged the lowest candidates, followed each saddle downhill to both its ends by relaxations in short steps, and gave the vibrations, by differences of its forces. Its basis is def2-SVP on H to F, and def2-TZVP on heavier atoms without the main groups' f functions, with diffuse functions on N, chalcogens and halogens. Every structure, vibration and energy here is from DFT or beyond. ", "energies": "Final energies are single points by PySCF, in the def2-TZVPD basis with density fitting, in SMD's continuum of water at 25 °C, with SMD18's radii for Br and I and at least 2 Å for each metal. Elements past Kr have def2's scalar-relativistic core potentials, and there is no other relativity, no spin–orbit coupling and no counterpoise correction. The second continuum is C-PCM, with 1.2 times the van der Waals radii (1.32 Å for H, and at least 2.4 Å for metals) and no surface tensions. The values in a vacuum are on the same structures. There most ions with two or more negative charges don't bind their last electrons, which only the basis holds in. CCSD(T) is a composite estimate of its basis limit in a vacuum, with ωB97M-V's solvation energy added: Hartree–Fock in quadruple zeta, MP2's correlation extrapolated from triple and quadruple zeta (both by PySCF), and Psi4's DLPNO-CCSD(T) less its local MP2 in triple zeta, with its normal cut-offs, but for a tight one on pairs and looser ones on triples. The bases are jun-cc-pV(n+d)Z for H, B to F and Al to Cl, cc-pwCVnZ for the d block, and aug-cc-pwCVnZ less its highest diffuse shell for the heavier p block, with core potentials from Cu on. The d block's outer cores and the heavier p block's d shells are correlated, and other cores are frozen. On 14 small reactions of ours, the local approximation was 0.014 eV (0.6% of their mean size) from canonical CCSD(T) on average, and at most 0.04 eV (3%), and bound every complex a little too weakly.", "charges_and_bond_orders": "Charges, Wiberg's bond orders (both in intrinsic atomic orbitals) and frontier levels are ωB97M-V's in SMD. Atoms are numbered by their lines in that point's own structure, and angles are in degrees.", "free_energies": "A free energy adds to each method's energy the zero-point and thermal terms of a rigid rotor and harmonic oscillator, with Grimme's free-rotor entropy for soft modes, at 1 mol/L. Each state is the lowest arrangement that was found for it, with no symmetry number or entropy of conformers, so values are for one bond. Changes of conformer and of hydrogen bonds, the moves of protons away from an intermediate's centre or within the reactants' and products' complexes, and a metal's uptake of water are all taken to be fast.", "barriers_and_rates": "The barrier is the largest rise in free energy along the path, from the separate reactants, their complex, or any intermediate that is reached before that rise's top. B3LYP-D4, with estimated thermal terms, judges which minima off the path are so reached. But where such a minimum seemed deep enough to raise the barrier, and its way in lay within about 30 kJ/mol of that top, ωB97M-V at 25 °C settles it for all methods. Every method's barrier is along the path that is lowest by ωB97M-V, which needn't be its own lowest. Rates are Eyring's, with no tunnelling or recrossing. The continuum is that of pure water at 25 °C at every temperature, which is a rough stand-in for a hot or concentrated bath, and its own entropy is counted in the energy. Bringing molecules together costs a gas's entropy here, so a barrier from the separate reactants probably grows too fast with temperature, by roughly 15 kJ/mol in 100 K, and these rates give no reliable activation energy."}, "known_errors": "These calculations missed their check against measurements, in every method. On 31 measured rates of molecules in water, ωB97M-V's barriers are 13 kJ/mol (17%) off on average, which is over a hundredfold in rate. It orders 49 of 53 clearly different pairs of molecules' rates rightly, but its differences are about as far off as the measured ones are large. Against 19 etch rates of Si, Ge and their compounds, each taken as one site's barrier, it's 27 kJ/mol (30%) off, and orders only 16 of 21 clear pairs rightly, so it doesn't predict selectivities. Its 22 activation energies are 30 kJ/mol (51%) too low on average. No molecule tested an oxidation, fluoride's attack on Si, or any bond of Si or Ge but Si–O, and nothing tested HfO₂, ZrO₂, a low-k film or any III–V compound but AlN. For bonds of Ge, ωB97M-V rightly makes SiGe slower than Si in TMAH, but with a barrier 40 kJ/mol (46%) too high. That of Ge in H₂O₂ is 57 (83%) too high, which wrongly makes it slower than Si there, though it really etches far faster. Water's own path also runs in such a bath, so a barrier above water's doesn't mean that this etchant slows the step. In our own tests, three new searches in place of the one, with an earlier and less thorough way of following them up, moved 102 barriers by 4 kJ/mol (6%) on average, 13 of them by over 10, and by at most 26. Converging and vibrating the structures again in a triple-zeta basis on every atom moved 21 smaller cases' barriers by 1.2 kJ/mol (1.4%) on average, and by at most 4. The forces leave out the grid's response. Adding it, on a finer grid, moved 34 structures' free energies by 0.3 kJ/mol on average (0.4% of a typical barrier), and by at most 3.", "separate_reactants": {"about": "The zero of every level is the cluster alone at 1 mol/L, and the etchant together with its waters at 1 mol/L, each in the continuum.", "cluster": {"centre": "Ge2", "centre's_charge": 0.05, "centre's_neighbours": [{"atoms": "Ge2–H7", "group": "H, which leaves", "length_ang": 1.545, "bond_order": 0.97, "charge": -0.07}, {"atoms": "Ge2–Si1", "group": "SiH₃", "length_ang": 2.391, "bond_order": 1.0, "charge": 0.44, "angle_from_the_leaving_atom": 109}, {"atoms": "Ge2–Si3", "group": "SiH₃", "length_ang": 2.391, "bond_order": 1.0, "charge": 0.44, "angle_from_the_leaving_atom": 109}, {"atoms": "Ge2–H8", "group": "H", "length_ang": 1.545, "bond_order": 0.97, "charge": -0.07, "angle_from_the_leaving_atom": 107}], "highest_filled_eV": -9.633, "lowest_empty_eV": 1.108}, "etchant_with_its_waters": {"molecules": "NH₃ + 4 H₂O", "highest_filled_eV": -10.638, "imaginary_modes_counted_as_real_per_cm": ["34i"]}}, "mechanism": "direct: no adduct of the new group was found to lie on the path", "lowest_path_found": [{"point": "the reactants' complex", "molecules": "GeSi₂H₈ + NH₃ + 4 H₂O", "free_energy_at_25_C_kJ_per_mol": {"ωB97M-V": 28.7, "PBE0-D3(BJ)": 28.3, "r²SCAN-D4": 28.3, "LC-ωPBE-D3(BJ)": 27.5, "ωB97M-V in C-PCM": 36.2}, "energy_without_thermal_terms_by_ωB97M-V_kJ_per_mol": -23.1, "centre": "Ge2", "centre's_charge": 0.05, "centre's_neighbours": [{"atoms": "Ge2–H4", "group": "H, which leaves", "length_ang": 1.546, "bond_order": 0.97, "charge": -0.07}, {"atoms": "Ge2–Si1", "group": "SiH₃", "length_ang": 2.391, "bond_order": 1.0, "charge": 0.43, "angle_from_the_leaving_atom": 109}, {"atoms": "Ge2–Si3", "group": "SiH₃", "length_ang": 2.391, "bond_order": 1.0, "charge": 0.44, "angle_from_the_leaving_atom": 109}, {"atoms": "Ge2–H13", "group": "H", "length_ang": 1.547, "bond_order": 0.97, "charge": -0.07, "angle_from_the_leaving_atom": 107}]}, {"point": "saddle 1", "what": "Between the two ends of its descents, Ge2–O5 forms, Ge2–H4 breaks and H20 moves from N6 to H4.", "unstable_mode_per_cm": "1297i", "that_mode_mostly_changes": ["N6–H20", "H4–H20"], "free_energy_at_25_C_kJ_per_mol": {"ωB97M-V": 146.5, "PBE0-D3(BJ)": 135.3, "r²SCAN-D4": 127.0, "LC-ωPBE-D3(BJ)": 144.9, "ωB97M-V in C-PCM": 150.6}, "energy_without_thermal_terms_by_ωB97M-V_kJ_per_mol": 104.7, "centre": "Ge2", "centre's_charge": 0.36, "centre's_neighbours": [{"atoms": "Ge2–H4", "group": "H₂, which leaves", "length_ang": 2.062, "bond_order": 0.26, "charge": -0.3}, {"atoms": "Ge2–Si1", "group": "SiH₃", "length_ang": 2.388, "bond_order": 0.97, "charge": 0.43, "angle_from_the_leaving_atom": 80}, {"atoms": "Ge2–Si3", "group": "SiH₃", "length_ang": 2.387, "bond_order": 0.97, "charge": 0.43, "angle_from_the_leaving_atom": 81}, {"atoms": "Ge2–O5", "group": "OH", "length_ang": 1.967, "bond_order": 0.51, "charge": -0.84, "hydrogen_bonds_accepted": 2, "angle_from_the_leaving_atom": 175}, {"atoms": "Ge2–H13", "group": "H", "length_ang": 1.536, "bond_order": 0.94, "charge": -0.08, "angle_from_the_leaving_atom": 83}], "other_changing_bonds": [{"atoms": "H4–H20", "length_ang": 1.03, "bond_order": 0.43}, {"atoms": "N6–H20", "length_ang": 1.318, "bond_order": 0.43}]}, {"point": "the products' complex", "molecules": "GeSi₂H₈O + NH₃ + H₂ + 3 H₂O", "free_energy_at_25_C_kJ_per_mol": {"ωB97M-V": 32.7, "PBE0-D3(BJ)": 35.9, "r²SCAN-D4": 27.4, "LC-ωPBE-D3(BJ)": 33.7, "ωB97M-V in C-PCM": 35.5}, "energy_without_thermal_terms_by_ωB97M-V_kJ_per_mol": 2.2, "centre": "Ge2", "centre's_charge": 0.47, "centre's_neighbours": [{"atoms": "Ge2–H4", "group": "H₂, which leaves", "length_ang": 4.121, "bond_order": 0, "charge": -0.01}, {"atoms": "Ge2–Si1", "group": "SiH₃", "length_ang": 2.4, "bond_order": 0.97, "charge": 0.42}, {"atoms": "Ge2–Si3", "group": "SiH₃", "length_ang": 2.396, "bond_order": 0.98, "charge": 0.43}, {"atoms": "Ge2–O8", "group": "OH", "length_ang": 1.838, "bond_order": 0.73, "charge": -0.83, "hydrogen_bonds_accepted": 2}, {"atoms": "Ge2–H13", "group": "H", "length_ang": 1.549, "bond_order": 0.93, "charge": -0.09}]}], "barrier": {"at_25_C_kJ_per_mol": {"ωB97M-V": 146.5, "PBE0-D3(BJ)": 135.3, "r²SCAN-D4": 127.0, "LC-ωPBE-D3(BJ)": 144.9, "ωB97M-V in C-PCM": 150.6}, "range_over_the_methods_kJ_per_mol": 23.6, "that_range_as_percent_of_ωB97M-V's_barrier": 16, "by_ωB97M-V_it_runs": "from the separate reactants to saddle 1", "its_parts_by_ωB97M-V_kJ_per_mol": {"energy_in_a_vacuum": 99.2, "the_continuum": 5.6, "zero_point_energy": -8.2, "thermal_enthalpy": 1.6, "minus_T_times_entropy": 48.3}, "the_same_rise_by_the_structures'_B3LYP-D4_kJ_per_mol": 144.5}, "rates": [{"celsius": 25, "barrier_by_ωB97M-V_kJ_per_mol": 146.5, "log10_of_the_rate_per_second_with_1_mol_per_L_of_etchant": {"ωB97M-V": -12.9, "PBE0-D3(BJ)": -10.9, "r²SCAN-D4": -9.4, "LC-ωPBE-D3(BJ)": -12.6, "ωB97M-V in C-PCM": -13.6}, "log10_of_the_dilute_rate_constant_from_the_separate_reactants_by_ωB97M-V_L_per_mol_s": -12.9}, {"celsius": 80, "barrier_by_ωB97M-V_kJ_per_mol": 155.9, "log10_of_the_rate_per_second_with_1_mol_per_L_of_etchant": {"ωB97M-V": -10.2, "PBE0-D3(BJ)": -8.5, "r²SCAN-D4": -7.3, "LC-ωPBE-D3(BJ)": -10.0, "ωB97M-V in C-PCM": -10.8}}], "net_reaction": {"about": "That bond's reaction with the neutral reagent, between separate molecules in the continuum with no explicit water, each at 1 mol/L but for water, which is pure. Against eight measured equilibria, ωB97M-V's net reactions are 28 kJ/mol (109%) too favourable for the four in which HF replaces a borate's OH, and 6 (47%) off on average for the rest.", "smiles": "O + [SiH3][GeH2][SiH3] >> [H][H] + [OH][GeH]([SiH3])[SiH3]", "free_energy_at_25_C_kJ_per_mol": {"ωB97M-V": 11.5, "PBE0-D3(BJ)": 16.5, "r²SCAN-D4": 6.6, "LC-ωPBE-D3(BJ)": 15.7, "CCSD(T)": 15.6, "ωB97M-V in C-PCM": 8.3}, "energy_without_thermal_terms_by_ωB97M-V_kJ_per_mol": 24.3}, "other_saddles_or_held_points": {"about": "These are the structures' own B3LYP-D4 energies, with no thermal terms, above the reactants' complex. None is on the paths above.", "list": [{"between": ["the products' complex", "an intermediate with the bond broken and a new group on the centre"], "is_a_saddle": true, "energy_kJ_per_mol": 122.8, "changing_bonds_ang": ["H–H 1.13", "O–H 1.14"]}]}, "starts_in_the_search": 9507, "series": ["Ge–H, with H or SiH₃ on the centre, in which what changes is the number of SiH₃ groups on the centre", "MH–H with two M′H₃ groups, in which what changes is the elements M and M′", "GeH(SiH₃)₂–H with each etchant"], "structures_ang": {"the separate cluster": ["Si -1.481 -1.152 -0.720", "Ge -0.502 0.791 0.270", "Si 1.864 0.550 0.514", "H -1.223 -2.344 0.131", "H -2.951 -0.991 -0.875", "H -0.888 -1.396 -2.061", "H -0.806 2.025 -0.609", "H -1.141 1.042 1.655", "H 2.465 1.764 1.126", "H 2.170 -0.618 1.382", "H 2.494 0.328 -0.813"], "the reactants' complex": ["Si 0.010 -2.196 0.419", "Ge 2.316 -1.603 0.213", "Si 2.805 0.080 -1.414", "H 2.832 -1.129 1.592", "O -0.817 0.317 -2.210", "N 1.078 1.637 2.010", "O -3.244 0.802 0.646", "O -3.291 -0.897 -1.516", "O -0.814 1.927 0.091", "H -0.128 -3.279 1.430", "H -0.525 -2.696 -0.872", "H -0.800 -1.037 0.867", "H 3.119 -2.875 -0.149", "H 2.422 -0.383 -2.772", "H 2.089 1.344 -1.115", "H 4.267 0.358 -1.413", "H 1.148 0.670 2.336", "H -0.733 0.893 -1.419", "H 0.893 2.213 2.834", "H 2.008 1.896 1.672", "H -1.656 -0.166 -2.054", "H -3.180 0.353 1.502", "H -2.360 1.229 0.513", "H -3.329 -0.356 -0.688", "H -3.148 -1.806 -1.213", "H -0.099 1.827 0.807", "H -0.865 2.876 -0.097"], "saddle 1": ["Si -0.899 -1.432 1.576", "Ge -0.742 0.169 -0.188", "Si -2.696 1.418 -0.749", "H -0.789 1.427 1.446", "O -0.511 -1.000 -1.752", "N 1.375 1.577 2.342", "O -0.425 0.533 -3.987", "O 2.931 -0.597 0.964", "O 1.888 -2.079 -1.143", "H -0.838 -2.830 1.070", "H 0.191 -1.245 2.567", "H -2.200 -1.244 2.271", "H 0.609 0.854 -0.445", "H -3.342 0.909 -1.990", "H -3.680 1.329 0.362", "H -2.350 2.849 -0.958", "H -1.320 0.889 -4.091", "H -1.226 -1.651 -1.831", "H 1.360 1.436 3.355", "H 0.152 1.518 1.855", "H 1.948 0.837 1.904", "H 2.465 -2.008 -1.918", "H -0.477 -0.041 -3.178", "H 2.538 -1.114 0.219", "H 3.238 -1.266 1.593", "H 1.005 -1.728 -1.442", "H 1.795 2.489 2.146"], "the products' complex": ["Si -2.550 -0.566 -1.621", "Ge -0.889 1.002 -0.884", "Si 0.945 1.325 -2.390", "H -1.366 -2.624 1.018", "O 3.786 -0.330 -0.007", "N -1.927 -0.091 2.601", "O 2.214 1.428 1.397", "O -0.121 0.313 0.637", "O 1.425 -1.918 0.047", "H -3.256 -0.024 -2.811", "H -3.539 -0.813 -0.540", "H -1.901 -1.850 -1.987", "H -1.535 2.350 -0.479", "H 1.961 2.224 -1.786", "H 1.575 0.022 -2.714", "H 0.434 1.941 -3.643", "H 3.959 0.030 -0.890", "H 3.286 0.382 0.466", "H -2.812 -0.431 2.217", "H -0.801 0.169 1.382", "H -1.607 -0.797 3.268", "H 1.320 1.068 1.150", "H -1.786 -3.250 1.118", "H -2.143 0.750 3.142", "H 2.217 2.340 1.071", "H 2.294 -1.471 -0.036", "H 0.815 -1.179 0.277"]}, "run_times": ["search by a learned potential (OrbMol-v2) plus a model of solvation (27 atoms): 640 s on 32 vCPUs (Intel Xeon).", "convergence of saddles, with the descents to their ends, by B3LYP-D4 in C-PCM water, in PySCF, 5 runs (27 atoms): 523 to 1,596 s each on 8 vCPUs (AMD EPYC).", "relaxation of the lowest candidates by B3LYP-D4 in C-PCM water, in PySCF, 2 runs (27 atoms): 445 to 480 s each on 8 vCPUs (AMD EPYC, Intel Xeon).", "vibrations by B3LYP-D4 in C-PCM water, in PySCF, 3 runs (27 atoms): 739 to 973 s each on 16 vCPUs (AMD EPYC, Intel Xeon).", "def2-TZVPD single points in PySCF, in four functionals in SMD water, and in ωB97M-V also in C-PCM and a vacuum, 10 runs (2 to 27 atoms): 5 to 994 s each on 4 vCPUs (AMD EPYC, Intel Xeon).", "search by a learned potential (OrbMol-v2) plus a model of solvation, 3 runs (11 to 16 atoms): 15 to 433 s each on 16 vCPUs (AMD EPYC).", "relaxation of the lowest candidates by B3LYP-D4 in C-PCM water, in PySCF, 5 runs (2 to 16 atoms): 12 to 155 s each on 4 vCPUs (AMD EPYC).", "vibrations by B3LYP-D4 in C-PCM water, in PySCF, 5 runs (2 to 16 atoms): 4 to 267 s each on 4 vCPUs (AMD EPYC).", "search by a learned potential (OrbMol-v2) plus a model of solvation, 2 runs (2 to 3 atoms): 10 to 13 s each on 4 vCPUs (AMD EPYC)."]}